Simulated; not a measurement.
{"formula": "Ti2O3", "space_group": "Pnma", "property": "electric field gradients and quadrupole couplings", "method": {"name": "r²SCAN+U (U = 1.4 eV on Ti)", "program": "dft", "known_error": "In our tests on 74 crystals, none a known magnet or with a U, 83 quadrupole couplings lay typically 10% from the measured ones, but small ones can be far off, and in four salts with nearly degenerate d orbitals Fe's Mössbauer splittings were mostly 1.6 to 3 times too large."}, "notes": ["The gradients are for atoms at rest. Vzz is the tensor's principal value of largest size. A coupling is the size of eQVzz/h, for the isotope's tabulated quadrupole moment Q (Stone, IAEA, INDC(NDS)-0833, 2021). A site's number counts its element's sites in the structure's order.", "The gradients are those of the magnetic state, whose order, uneven filling of the orbitals or slight distortion can give a site a gradient or an asymmetry that the structure's symmetry forbids. Where it makes a site's atoms differ, the largest is given. An NQR line leaves out the hyperfine field of that order, which would split it.", "The remaining notes are on the crystal's structure and ground state.", "A real form can lie above another if it is made at high pressure or temperature. DFT can also misrank two forms, as r²SCAN puts rutile above anatase, and hcp Co above bcc.", "r²SCAN+U can choose the wrong magnetic order, or give one to a crystal that really has none.", "A U can give moments to a compound with one d electron that really has none, as it does the metal SrVO₃, and VO₂, whose ions really pair."], "values": {"sites": {"Ti1": {"Vzz_1e21_V_per_m2": 4.19, "asymmetry": 0.27, "Vzz_axis": "at 50° to its shortest bond (to O)", "isotope": "49Ti", "quadrupole_coupling_size_MHz": 25.0, "highest_NQR_line_MHz": 5.33}, "Ti2": {"Vzz_1e21_V_per_m2": -3.78, "asymmetry": 0.58, "Vzz_axis": "at 63° to its shortest bond (to O)", "isotope": "49Ti", "quadrupole_coupling_size_MHz": 22.6, "highest_NQR_line_MHz": 4.66}, "O1": {"Vzz_1e21_V_per_m2": -3.83, "asymmetry": 0.23, "isotope": "17O", "quadrupole_coupling_size_MHz": 2.37, "highest_NQR_line_MHz": 0.704}, "O2": {"Vzz_1e21_V_per_m2": 0.97, "asymmetry": 0.66, "isotope": "17O", "quadrupole_coupling_size_MHz": 0.603, "highest_NQR_line_MHz": 0.169}, "O3": {"Vzz_1e21_V_per_m2": -2.9, "asymmetry": 0.42, "isotope": "17O", "quadrupole_coupling_size_MHz": 1.79, "highest_NQR_line_MHz": 0.521}}}, "structure": {"cell": {"a": 7.846, "b": 2.881, "c": 8.173}, "sites": [["Ti", "4c", 0.0249, 0.25, 0.1841], ["Ti", "4c", 0.1926, 0.25, 0.5173], ["O", "4c", 0.1213, 0.25, 0.9471], ["O", "4c", 0.29, 0.25, 0.1893], ["O", "4c", 0.4436, 0.25, 0.8749]], "relaxed_in": "r²SCAN+U (U = 1.4 eV on Ti)", "starting_structure": "a calculated one from the Materials Project"}, "ground_state": {"method": "r²SCAN+U", "program": "dft", "energy_above_hull_meV_per_atom": 63, "magnetic_order": "antiferromagnetic"}, "notes_on_the_results": {"notes": ["The remaining notes are on the crystal's structure and ground state.", "The crystal lies 63 meV per atom above another structure of this formula, one from OQMD in space group Immm."]}, "run_times": {"this_property": ["r²SCAN+U single point with electric field gradients (40 atoms, 120 k-points, spin-polarised): 1.9 min on 16 vCPUs (AMD EPYC)."]}}